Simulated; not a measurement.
{"formula": "YbMnF6", "space_group": "P-1", "property": "magnetic ground state among collinear orders", "method": {"name": "r²SCAN+U (U = 1.7 eV on Mn)", "program": "dft", "known_error": "On oxides and halides with a U in our tests, it told rightly whether a magnet has a net moment or is an antiferromagnet in 158 of 184, missed measured ordered moments by 0.3 μB on average, and gave an order to 10 of 11 that really have none."}, "notes": ["The moments are spins alone, and a site's is that within a sphere whose radius is about 0.4 of its atom's shortest bond.", "A label such as F1 counts that element's sites, in the structure's order.", "The values with spin–orbit coupling rest on a further run, with no atom moved and the spins started along c. All the others leave it out.", "r²SCAN binds trivalent Yb too weakly, by about 0.6 eV for each Yb atom beyond its usual error, and divalent YbCl₂ by 0.4, in our tests against measurement. It also puts Yb's filled 4f levels too high, which narrows the gap of a compound of divalent Yb or closes it.", "Beside the open 4f shell of trivalent Ce, Eu or Yb, the gap in r²SCAN+U usually opens at the 4f levels, and was 4 to 8 times too narrow in our tests on five oxides.", "With a U, an order of the d orbitals can distort a crystal far more than it really does."], "caution": "Some of these results are doubtful; see the notes after them.", "structure": {"cell": {"a": 5.372, "b": 5.413, "c": 5.623, "alpha": 61.79, "beta": 89.88, "gamma": 61.13}, "sites": [["Yb", "1a", 0, 0, 0], ["Mn", "1f", 0.5, 0, 0.5], ["F", "2i", 0.152, 0.4917, 0.2531], ["F", "2i", 0.2665, 0.9007, 0.7264], ["F", "2i", 0.369, 0.9069, 0.2641]], "relaxed_in": "r²SCAN+U (U = 1.7 eV on Mn)", "starting_structure": "a guess, made by putting other elements into another crystal's structure, and relaxing or resizing it with learned potentials"}, "values": {"magnetic_order": "ferrimagnetic", "net_moment_μB_per_formula_unit": 3.0, "magnetisation_T": 0.29, "site_moments_μB": {"Yb": -0.92, "Mn": 3.29, "F1": 0.03}, "with_spin_orbit": {"sizes_of_spin_moments_μB": {"Yb": 0.85, "Mn": 3.29}, "net_spin_moment_μB_per_formula_unit": 3.08}, "without_it_on_the_same_k_points": {"sizes_of_spin_moments_μB": {"Yb": 0.92, "Mn": 3.29}, "net_spin_moment_μB_per_formula_unit": 3.0}}, "ground_state": {"method": "r²SCAN+U", "program": "dft", "energy_above_hull_meV_per_atom": 51}, "notes_on_the_results": {"notes": ["By their coarse meshes of k-points, the list's energies can be several meV off.", "The crystal's relaxation began in space group R-3 with 8 atoms in the primitive cell, and didn't keep that symmetry.", "Spins are opposed in all of the Mn–Yb pairs at 3.89 Å and in all at 4.00 Å.", "This is the lowest state found from 12 collinear starts. The list's distances and energies, per Yb or Mn atom, are from rougher runs with fewer k-points, on the structure relaxed from parallel spins. With the two compared states relaxed and with the full k-points, this state lies 25 meV per Yb or Mn atom below parallel spins. The list leaves out further states, from −27 up.", "The electrons with a U may settle in several states, and this is the lowest that a search found in this cell. The orbitals with a U have less symmetry than the starting structure, and the atoms were free to follow."]}}